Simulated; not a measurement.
{"formula": "CuBSeS", "space_group": "Cc", "property": "point defect", "of": {"defect": "S vacancy"}, "method": {"name": "r²SCAN supercell at one k-point, searched from several starting structures in PBEsol, corrected for its size, and set against HSE06's band edges", "program": "VASP 6.6.1, with our DFT code for the band edges and the permittivity, and pydefect 0.10.1 for the correction", "known_error": "Seven anion vacancies' levels were 0.6 eV from measured ones on average; formation energies were 0.5 eV off for Schottky and Frenkel pairs, nearly all in halides, and a like calculation of neutral oxygen vacancies was 0.8 eV off."}, "notes": ["Charges from +2 to −2 were calculated, in a supercell of 64 atoms whose images lie 10.3 Å apart. There, at one mean-value k-point, away from Γ, VASP relaxed 15 defect structures with PBEsol, and then, with r²SCAN, the best at each charge that the defect held. A relaxation stops, often at its first step in the second functional, once it is predicted to gain under 4 meV more in the first or 8 meV in the second, and that gain is counted. One that runs out of steps may have up to 50 meV left. The size correction (after Kumagai and Oba) uses a static permittivity of 9.3 to 9.8 by axis.", "The remaining notes are on the crystal's structure and ground state.", "r²SCAN puts Cu's and Ag's filled d levels too high, so such a compound's gap is typically 0.6 to 1.1 eV too narrow, and can close."], "caution": "Some of these results are doubtful; see the notes after them.", "values": {"host_band_gap_eV": 2.37, "stable_charges": [2, 0, -1, -2], "transition_levels": [{"charges": "+2/0", "above_valence_band_eV": 0.24, "below_conduction_band_eV": 2.13}, {"charges": "0/-1", "above_valence_band_eV": 1.21, "below_conduction_band_eV": 1.16}, {"charges": "-1/-2", "above_valence_band_eV": 1.86, "below_conduction_band_eV": 0.52}], "formation_energy_with_fermi_level_at_valence_band_top_eV": {"+2": 1.93, "+1": 2.93, "0": 2.41, "-1": 3.62, "-2": 5.48}, "formation_energy_with_fermi_level_in_mid_gap_eV": 2.41, "growth_for_these_energies": {"favours_the_defect": "most", "chemical_potentials_from_elements_at_0_K_eV": {"S": -0.66}, "in_equilibrium_with": ["the phases into which the crystal would decompose, in its place", "solid BS from our own calculations", "solid CuBS₂ from the Materials Project", "solid CuB₄S₂ from our own calculations"]}, "opposite_growth": {"chemical_potentials_from_elements_at_0_K_eV": {"S": -0.58}, "in_equilibrium_with": ["the phases into which the crystal would decompose, in its place", "solid BS from our own calculations", "solid B₂S₃ from our own calculations"], "adds_to_formation_energy_eV": 0.08}, "unpaired_electrons": {"+2": 0, "0": 0, "-1": 1, "-2": 0}, "capture_of_a_carrier": {"charge_before": -1, "captures": "hole", "zero_phonon_line_eV": 1.21, "relaxation_energy_eV": 0.2, "mean_phonon_energy_meV": 48, "huang_rhys_factor": 4.2, "classical_barrier_to_nonradiative_capture_eV": 1.28, "emission_peak_if_radiative_eV": 1.01, "emission_width_at_300_K_eV": 0.27}}, "structure": {"cell": {"a": 7.272, "b": 7.272, "c": 5.846, "beta": 127.08}, "sites": [["Cu", "4a", 0, 0.137, 0], ["B", "4a", 0.0228, 0.385, 0.5011], ["Se", "4a", 0.165, 0.1479, 0.7502], ["S", "4a", 0.1161, 0.4019, 0.2516]], "relaxed_in": "r²SCAN", "starting_structure": "a calculated one from the Open Quantum Materials Database"}, "ground_state": {"method": "r²SCAN", "program": "our DFT code", "energy_above_hull_meV_per_atom": 35, "magnetic_order": "none"}, "notes_on_the_results": {"notes": ["Aligned by the mean electrostatic potential, HSE06's valence-band top lies 0.62 eV below r²SCAN's, and its conduction-band bottom 0.09 eV above r²SCAN's, whose gap is 1.66 eV with the supercell's settings. Unless it is said below, a deep level stays put while those edges move, so its depth changes by that edge's shift.", "The level (+2/0) takes more than one electron at once (negative U), and there the charge +1 lies 0.76 eV higher.", "At a charge of +2, its 2 nearest B (at first 1.95 Å away) move about 0.8 Å outwards, and its 2 nearest Cu (at first 2.26 Å away) move about 0.45 Å outwards. At a charge of 0, one Cu atom nearby moves 2.1 Å, into the empty site, and then has 2 B at 2.10 Å and 1 Cu at 2.54 Å. At a charge of −1, with one unpaired electron and 65% of the atoms' spin on one Cu and two B, one Cu atom nearby moves 2.2 Å, into the empty site, and then has 2 B at 2.02 Å and 1 Cu at 2.51 Å. At a charge of −2, one Cu atom nearby moves 2.3 Å, into the empty site, and then has 2 B at 1.94 to 1.97 Å and 1 Cu at 2.27 Å.", "These energies put the crystal 35 meV per atom above its competing phases of other formulas, so it is taken as level with them, which narrows the chemical potentials' range or fixes them.", "At a charge of −1 the defect can capture a hole from the valence-band top, which frees 1.21 eV. The atoms then move, by 2.3 amu^½ Å in mass-weighted distance, and give 0.20 eV to phonons, so the emission peaks at 1.01 eV. Of that relaxation, 0.02 eV is the correction for the cell's size, mostly for the ions' polarisation beyond it. The motion and its forces are only those within the cell. By the forces that set off that motion, the phonons' mean energy is 48 meV, and so the Huang–Rhys factor is 4.2. That makes the band 0.23 eV wide at half its height in the cold, and 0.27 eV at 300 K. The two states' parabolas cross 1.3 eV up, which is the classical barrier to capture without light. Any error in HSE06's gap passes into these energies. Stiff modes rule the phonons' mean energy, so the Huang–Rhys factor is a lower bound. In our tests in GaN, this method's emission peaks were 0.15 to 0.9 eV too low.", "That near the valence-band top, and at so high a charge, (+2/0) may not lie in the gap at all, given the error of the correction for the cell's size.", "The level (+2/0) lies inside r²SCAN's own valence band, and would leave the gap if it moved with that edge to HSE06's. At a charge of 0, −1 and −2 it has in effect become Cu on S's site beside a vacancy of Cu. No barrier to that change was calculated, so a plain vacancy may persist, with other levels. Only the nearest neighbours are listed, so longer bonds may be left out."]}, "run_times": {"this_property": ["Our DFT code, r²SCAN single point (8 atoms, 75 k-points): 12 s on 4 vCPUs (AMD EPYC).", "Our DFT code, HSE06 single point with band energies (8 atoms, 75 k-points, bands at 2 k-points): 49 s on 16 vCPUs (AMD EPYC).", "Our DFT code, r²SCAN single point with band energies (8 atoms, 150 k-points, bands at 4 k-points): 15 s on 4 vCPUs (AMD EPYC).", "Our DFT code, r²SCAN DFPT Γ-point phonons, permittivity and Born charges with their ground state (8 atoms, 120 k-points, further k-points of its own for the field's response): 44 s on 16 vCPUs (AMD EPYC).", "pydefect, finite-size charge corrections, 16 runs: 2 to 3 s each on 4 vCPUs, summing to 41 s.", "Its runs, timed or not, include those on the perfect crystal, and any on an element, but not those behind its hull of competing phases."]}}